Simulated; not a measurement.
{"formula": "Tl2PuI4Br2", "space_group": "P-1", "property": "magnetic ground state among collinear orders", "method": {"name": "r²SCAN+U (U = 1 eV on Pu)", "program": "dft", "known_error": "Our tests don't give its error for the magnetic order of a compound of Np or Pu, and it can choose the wrong order, or give one to a crystal that really has none."}, "notes": ["The moments are spins alone, and a site's is that within a sphere whose radius is about 0.4 of its atom's shortest bond.", "A label such as I1 counts that element's sites, in the structure's order.", "The values with spin–orbit coupling rest on a further run, with no atom moved and the spins started along c. All the others leave it out. A small change in an actinide's spin doesn't show that the coupling matters little.", "The moments on plutonium are the spins alone, without the orbital moment, which opposes the spin and is usually as large or larger. The real moments on plutonium, and their order, may be quite different, or they may vanish. With five 5f electrons plutonium's real moment is about 1 μB at most, and with six it is zero, so a larger spin here doesn't mean a larger real moment."], "caution": "Some of these results are doubtful; see the notes after them.", "structure": {"cell": {"a": 7.767, "b": 8.122, "c": 8.135, "alpha": 95.35, "beta": 117.74, "gamma": 115.8}, "sites": [["Tl", "2i", 0.4246, 0.6982, 0.3001], ["Pu", "1a", 0, 0, 0], ["I", "2i", 0.097, 0.3176, 0.8291], ["I", "2i", 0.4931, 0.8498, 0.7617], ["Br", "2i", 0.1067, 0.2732, 0.3194]], "relaxed_in": "r²SCAN+U (U = 1 eV on Pu)", "starting_structure": "a calculated one from the Alexandria database"}, "values": {"magnetic_order": "antiferromagnetic", "kind_of_order_is_decided_in_this_method": true, "net_moment_μB_per_formula_unit": 0.0, "site_moments_μB": {"Pu": [4.2, -4.2], "I1": [0.06, -0.06], "I2": [0.07, -0.07], "Br": [0.04, -0.04]}, "with_spin_orbit": {"sizes_of_spin_moments_μB": {"Pu": 3.99}}, "without_it_on_the_same_k_points": {"sizes_of_spin_moments_μB": {"Pu": 4.2}}, "list_of_orders": [{"order": "the ground state's order (spins opposed in all of the Pu–Pu pairs at 7.77 Å and all at 8.13 Å)", "energy_meV_per_magnetic_atom": -1.5}, {"order": "spins opposed in all of the Pu–Pu pairs at 7.77 Å and half at 8.13 Å", "energy_meV_per_magnetic_atom": -1.1}, {"order": "spins opposed in none of the Pu–Pu pairs at 7.77 Å and half at 8.13 Å", "energy_meV_per_magnetic_atom": -0.8}, {"order": "spins opposed in none of the Pu–Pu pairs at 7.77 Å and all at 8.13 Å", "energy_meV_per_magnetic_atom": -0.8}, {"order": "parallel spins", "energy_meV_per_magnetic_atom": 0}]}, "ground_state": {"method": "r²SCAN+U", "program": "dft", "energy_above_hull_meV_per_atom": 50}, "notes_on_the_results": {"notes": ["By their coarse meshes of k-points, the list's energies can be several meV off.", "The crystal's relaxation began in space group C2/m with 9 atoms in the primitive cell, and didn't keep that symmetry.", "Spins are opposed in all of the Pu–Pu pairs at 7.77 Å and in all at 8.14 Å. The spins form alternating (−1 1 1) layers, 5.5 Å apart. With its spins parallel, the net moment is 4.00 μB per formula unit, which counts the spin outside the spheres too. The spins lie 7.8 Å or more apart and hardly couple, so they would be paramagnetic at all but the lowest temperatures.", "This is the lowest state found from 12 collinear starts. The list's distances and energies, per Pu, are from rougher runs with fewer k-points, on the structure relaxed from parallel spins. With the full k-points, and relaxed only where that promised a gain, this state lies 1.3 meV per Pu below parallel spins. Relaxing this order promised next to no gain, so its structure is the one to which the parallel start relaxed. The list leaves out further states, from +0.4 up.", "The electrons with a U may settle in several states, and this is the lowest that a search found in this cell. The orbitals with a U have less symmetry than the starting structure, and the atoms were free to follow. An order of f orbitals can distort a crystal far more here than it really does."]}}